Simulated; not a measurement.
{"formula": "SrAg2RuF8", "space_group": "P2/m", "property": "band gap and magnetic moments under pressure", "method": {"name": "r²SCAN, from cells of slightly less and more volume with the shape and atoms relaxed, at 0 K", "program": "dft", "known_error": "In our tests of r²SCAN on nine mostly stiff crystals without moments, the gap's dE/d ln V was on average 1.0 eV from the measured one and its dE/dP 7 meV per GPa, though a soft crystal's error per GPa can be many times that, and those tests say nothing of a magnet's slopes."}, "notes": ["The remaining notes are on the crystal's structure and ground state.", "r²SCAN can choose the wrong magnetic order, or give one to a crystal that really has none."], "caution": "The crystal's structure or ground state is in some doubt; see the notes after the results.", "structure": {"cell": {"a": 4.287, "b": 7.45, "c": 5.586, "beta": 95.43}, "sites": [["Ag", "2i", 0, 0.2512, 0], ["Sr", "1g", 0.5, 0, 0.5], ["Ru", "1h", 0.5, 0.5, 0.5], ["F", "2m", -0.003, 0, 0.2575], ["F", "2n", 0.1254, 0.5, 0.2922], ["F", "4o", 0.3946, 0.2997, 0.7064]], "relaxed_in": "r²SCAN", "starting_structure": "a calculated one from the Alexandria database"}, "values": {"gap_slope_with_pressure_meV_per_GPa": -29.9, "gap_slope_with_log_volume_eV": 1.27, "least_direct_gap_slope_with_log_volume_eV": 1.22, "log_moment_slope_with_log_volume": 0.24, "hydrostatic_bulk_modulus_GPa": 42.7}, "ground_state": {"method": "r²SCAN", "program": "dft", "energy_above_hull_meV_per_atom": 45, "band_gap_eV": 0.78, "magnetic_order": "antiferromagnetic"}, "notes_on_the_results": {"notes": ["With 2% less and more volume (steps of 0.02 in ln V), and the shape and atoms relaxed, in the same magnetic order, the pressure changes by +0.92 and −0.78 GPa, which is a bulk modulus of 42.7 GPa. Each 1% of volume changes a by 0.46%, b by 0.07% and c by 0.40%, and the angles too.", "The r²SCAN gap changes by −25 meV when squeezed and by +26 meV when stretched, so dE/d ln V is 1.27 eV and dE/dP is −29.9 meV per GPa.", "The least direct gap changes by −24 meV when squeezed and by +25 meV when stretched, so its dE/d ln V is 1.22 eV and its dE/dP is −28.7 meV per GPa.", "The integral of the spin density's size, which is 0.17 μB per atom, changes by −0.49% when squeezed and by +0.47% when stretched, so d ln m/d ln V is 0.24.", "The remaining notes are on the crystal's structure and ground state.", "Without a U, the gap in r²SCAN of a compound with moments on an open d shell can be several times too narrow.", "The ground state leaves out spin–orbit coupling, which is strong on Ru, and can change or remove the moments, and with them the order and any gap."]}, "run_times": {"this_property": ["r²SCAN relaxation in a fixed cell, 9 runs (24 atoms, 120 k-points, spin-polarised): from 43 s (3 steps) to 87 s (4 steps) on 16 vCPUs (AMD EPYC), summing to 9.9 min.", "r²SCAN single point with band energies, 3 runs (24 atoms, 120 k-points, spin-polarised): from 31 s to 83 s (both of those: bands at 44 k-points) on 16 vCPUs, summing to 2.6 min.", "Together these used 3.4 vCPU-hours."]}}